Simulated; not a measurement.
{"formula": "AuS2Br2", "space_group": "P-1", "property": "refractive index and optical absorption", "method": {"name": "r²SCAN+rVV10 by independent particles, moved to HSE06's gap, without excitons, local fields, phonons or spin–orbit coupling", "program": "dft", "known_error": "In our tests on 54 crystals with direct gaps over 1.2 eV, it missed the refractive index measured below the gap by 3% on average, while Abbe numbers were about a quarter too high, and absorption near the edge was often only half the measured."}, "notes": ["Local fields would lower the index and the absorption most for light polarised perpendicular to its chains. If p, d or f levels of Au form a band edge, spin–orbit coupling mixes them, which can shrink the spread between polarisations.", "The onsets share the error of HSE06's gap. In our tests on 150 semiconductors to which it gave 1 to 4 eV, HSE06 missed the measured gap by 0.3 eV on average, and was up to about 1 eV too narrow in ionic ones."], "caution": "The crystal's structure or ground state is in some doubt; see the notes after the results.", "values": {"refractive_index_at_long_wavelengths": 2.79, "electronic_permittivity": 8.23, "refractive_index_at_589_nm": 2.07, "refractive_index_at_589_nm_by_polarisation": {"at 40° from c": 1.44, "at 52° from a": 2.06, "at 49° from a": 2.71}, "birefringence_at_long_wavelengths": 1.636, "birefringence_at_589_nm": 1.275, "abbe_number": null, "onset_of_direct_absorption_at_1_per_μm_eV": 1.31, "onset_above_band_gap_eV": 0.08, "onset_of_direct_absorption_at_10_per_μm_eV": 1.49, "direct_absorption_at_589_nm_per_μm": 23, "efficiency_of_an_ideal_solar_cell_0.5_μm_thick_by_direct_absorption_percent": 30.6}, "structure": {"cell": {"a": 6.368, "b": 6.536, "c": 7.867, "alpha": 95.36, "beta": 112.49, "gamma": 109.98}, "sites": [["Au", "2i", 0.1929, 0.3354, 0.0155], ["S", "2i", 0.0717, 0.094, 0.4145], ["S", "2i", 0.2076, 0.0304, 0.8425], ["Br", "2i", 0.1975, 0.6704, 0.2279], ["Br", "2i", 0.4272, 0.6471, 0.7294]], "relaxed_in": "r²SCAN+rVV10", "starting_structure": "a calculated one from the Alexandria database"}, "ground_state": {"method": "r²SCAN+rVV10", "program": "dft", "energy_above_hull_meV_per_atom": 1, "magnetic_order": "none"}, "notes_on_the_results": {"notes": ["Every transition is moved up by 0.48 eV, which makes the least direct gap 1.31 eV, as in HSE06. The band gap in HSE06 is 1.23 eV, and without phonons nothing is absorbed between the two.", "The transition across r²SCAN+rVV10's least direct gap, at Γ, is allowed: its Kane energy 2|p|²/m is 1.07 eV, as a mean over polarisations.", "Some polarisation reaches 1 per μm at 1.31 eV, and at 1.56 eV all of them do, a spread of 0.25 eV. The first polarisation lies at 39° from c and the last at 51° from b, 86° apart.", "Up to 8 eV, the mean ε₂, smoothed by 0.1 eV, has peaks of 12 at 1.7 eV, 4.4 at 2.8 eV, 6.9 at 3.9 eV and 5.3 at 7.4 eV.", "Light of 589 nm lies above the direct gap, so the index there is the real part of a complex one, which we haven't tested and which can change fast with the wavelength. The mean index doesn't rise from 656 nm to 486, where it is 2.60 and 2.54, so it has no Abbe number.", "The mean indices, the absorption, its onsets and the efficiency are from n and k averaged over the three principal polarisations, whose permittivities are the eigenvalues of the complex tensor. The electronic permittivity is the mean of those eigenvalues in the static limit, and so needn't be the mean index squared. At 589 nm the three polarisations have indices of 1.45, 2.05 and 2.71, and coefficients 4πk/λ of 59, 3.2 and 6.3 per μm. The onsets that are given for single polarisations are for linear ones, which needn't be these. Where the polarisations differ much, a real film or powder can be far from their mean, depending on its grains' size and orientation. Strong transitions at lower photon energies push at least one polarisation's ε₁ near or below zero there. Local fields and those transitions' lifetimes would move and weaken that resonance, so the values at this wavelength are only rough.", "Sunlight (AM1.5G) offers 38.4 mA/cm² above the band gap of 1.23 eV, of which a film 500 nm thick on a mirror, with no reflection at its front, absorbs 35.6 by direct transitions. With only the radiative loss of a perfect absorber with that gap, a film's efficiency would be 30.6%.", "The remaining notes are on the crystal's structure and ground state.", "In our tests on compounds of Rh, Ir, Pd, Pt or Au with oxygen or a halogen, so narrow a gap in r²SCAN+rVV10 was typically 45 to 65% narrower than HSE06's, which may itself be too wide."]}, "run_times": {"this_property": ["HSE06 single point with band energies (10 atoms, 60 k-points, bands at 11 k-points): 19 s on 16 vCPUs (AMD EPYC).", "r²SCAN+rVV10 single point with independent-particle optics (10 atoms, 144 k-points, 72-point k-mesh for the optics, 95 bands, k·p interpolation between the k-points): 22 s on 16 vCPUs (Intel Xeon).", "r²SCAN+rVV10 single point with independent-particle optics (10 atoms, 144 k-points, 1 k-point for the optics, 16 empty bands): 25 s on 16 vCPUs (Intel Xeon).", "Together these used 18 vCPU-minutes."]}}